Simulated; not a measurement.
{"formula": "CrVO3", "space_group": "P1", "property": "electric field gradients and quadrupole couplings", "method": {"name": "r²SCAN+U (U = 1 eV on Cr and 1 eV on V)", "program": "dft", "known_error": "In our tests on 74 crystals, none a known magnet or with a U, 83 quadrupole couplings lay typically 10% from the measured ones, but small ones can be far off, and in four salts with nearly degenerate d orbitals Fe's Mössbauer splittings were mostly 1.6 to 3 times too large."}, "notes": ["The gradients are for atoms at rest. Vzz is the tensor's principal value of largest size. A coupling is the size of eQVzz/h, for the isotope's tabulated quadrupole moment Q (Stone, IAEA, INDC(NDS)-0833, 2021). A site's number counts its element's sites in the structure's order.", "The gradients are those of the magnetic state, whose order, uneven filling of the orbitals or slight distortion can give a site a gradient or an asymmetry that the structure's symmetry forbids. Where it makes a site's atoms differ, the largest is given. An NQR line leaves out the hyperfine field of that order, which would split it.", "The remaining notes are on the crystal's structure and ground state.", "In our tests on oxides, the gap in r²SCAN with a U missed measured ones by 0.5 eV on average, and was about as often too wide as too narrow.", "r²SCAN+U can choose the wrong magnetic order, or give one to a crystal that really has none."], "caution": "Some of these results are doubtful; see the notes after them.", "values": {"sites": {"Cr1": {"Vzz_1e21_V_per_m2": -0.38, "asymmetry": 0.77, "isotope": "53Cr", "quadrupole_coupling_size_MHz": 1.37, "highest_NQR_line_MHz": 0.751}, "Cr2": {"Vzz_1e21_V_per_m2": -0.38, "asymmetry": 0.99, "isotope": "53Cr", "quadrupole_coupling_size_MHz": 1.4, "highest_NQR_line_MHz": 0.804}, "Cr3": {"Vzz_1e21_V_per_m2": 0.5, "asymmetry": 0.36, "isotope": "53Cr", "quadrupole_coupling_size_MHz": 1.83, "highest_NQR_line_MHz": 0.933}, "Cr4": {"Vzz_1e21_V_per_m2": -0.35, "asymmetry": 0.88, "isotope": "53Cr", "quadrupole_coupling_size_MHz": 1.27, "highest_NQR_line_MHz": 0.712}, "V1": {"Vzz_1e21_V_per_m2": 6.56, "asymmetry": 0.97, "Vzz_axis": "at 57° to its shortest bond (to O)", "isotope": "51V", "quadrupole_coupling_size_MHz": 8.25, "highest_NQR_line_MHz": 1.59}, "V2": {"Vzz_1e21_V_per_m2": 7.16, "asymmetry": 0.84, "Vzz_axis": "at 58° to its shortest bond (to O)", "isotope": "51V", "quadrupole_coupling_size_MHz": 9.0, "highest_NQR_line_MHz": 1.78}, "V3": {"Vzz_1e21_V_per_m2": 7.1, "asymmetry": 0.47, "Vzz_axis": "at 63° to its shortest bond (to O)", "isotope": "51V", "quadrupole_coupling_size_MHz": 8.92, "highest_NQR_line_MHz": 1.87}, "V4": {"Vzz_1e21_V_per_m2": -7.22, "asymmetry": 0.69, "Vzz_axis": "at 73° to its shortest bond (to O)", "isotope": "51V", "quadrupole_coupling_size_MHz": 9.08, "highest_NQR_line_MHz": 1.85}, "O1": {"Vzz_1e21_V_per_m2": -4.2, "asymmetry": 0.46, "isotope": "17O", "quadrupole_coupling_size_MHz": 2.6, "highest_NQR_line_MHz": 0.751}, "O2": {"Vzz_1e21_V_per_m2": -3.93, "asymmetry": 0.3, "isotope": "17O", "quadrupole_coupling_size_MHz": 2.43, "highest_NQR_line_MHz": 0.716}, "O3": {"Vzz_1e21_V_per_m2": -4.28, "asymmetry": 0.38, "isotope": "17O", "quadrupole_coupling_size_MHz": 2.65, "highest_NQR_line_MHz": 0.773}, "O4": {"Vzz_1e21_V_per_m2": -3.9, "asymmetry": 0.5, "isotope": "17O", "quadrupole_coupling_size_MHz": 2.41, "highest_NQR_line_MHz": 0.693}, "O5": {"Vzz_1e21_V_per_m2": -3.8, "asymmetry": 0.45, "isotope": "17O", "quadrupole_coupling_size_MHz": 2.35, "highest_NQR_line_MHz": 0.68}, "O6": {"Vzz_1e21_V_per_m2": -3.43, "asymmetry": 0.73, "isotope": "17O", "quadrupole_coupling_size_MHz": 2.12, "highest_NQR_line_MHz": 0.587}, "O7": {"Vzz_1e21_V_per_m2": -4.23, "asymmetry": 0.34, "isotope": "17O", "quadrupole_coupling_size_MHz": 2.62, "highest_NQR_line_MHz": 0.77}, "O8": {"Vzz_1e21_V_per_m2": -3.63, "asymmetry": 0.58, "isotope": "17O", "quadrupole_coupling_size_MHz": 2.25, "highest_NQR_line_MHz": 0.637}, "O9": {"Vzz_1e21_V_per_m2": -4.2, "asymmetry": 0.16, "isotope": "17O", "quadrupole_coupling_size_MHz": 2.6, "highest_NQR_line_MHz": 0.776}, "O10": {"Vzz_1e21_V_per_m2": -4.12, "asymmetry": 0.28, "isotope": "17O", "quadrupole_coupling_size_MHz": 2.55, "highest_NQR_line_MHz": 0.754}, "O11": {"Vzz_1e21_V_per_m2": -3.3, "asymmetry": 0.51, "isotope": "17O", "quadrupole_coupling_size_MHz": 2.04, "highest_NQR_line_MHz": 0.585}, "O12": {"Vzz_1e21_V_per_m2": -4.02, "asymmetry": 0.51, "isotope": "17O", "quadrupole_coupling_size_MHz": 2.49, "highest_NQR_line_MHz": 0.713}}}, "structure": {"cell": {"a": 4.99, "b": 5.422, "c": 7.393, "alpha": 83.19, "beta": 89.89, "gamma": 90.02}, "sites": [["Cr", "1a", 0, 0, 0], ["Cr", "1a", 0.0006, 0.0023, 0.5005], ["Cr", "1a", 0.5001, 0.89, 0.6952], ["Cr", "1a", 0.9984, 0.3944, 0.1951], ["V", "1a", 0.0018, 0.3955, 0.6958], ["V", "1a", 0.4982, 0.8985, 0.1982], ["V", "1a", 0.5004, 0.4969, 0.4956], ["V", "1a", 0.5029, 0.4994, 0.9963], ["O", "1a", 0.1538, 0.0416, 0.7508], ["O", "1a", 0.1547, 0.3469, 0.4407], ["O", "1a", 0.1932, 0.6978, 0.0948], ["O", "1a", 0.3027, 0.1999, 0.0943], ["O", "1a", 0.3477, 0.8553, 0.4447], ["O", "1a", 0.345, 0.5435, 0.7464], ["O", "1a", 0.6519, 0.852, 0.9444], ["O", "1a", 0.6569, 0.5458, 0.2529], ["O", "1a", 0.6957, 0.1925, 0.5983], ["O", "1a", 0.8056, 0.6983, 0.5997], ["O", "1a", 0.8453, 0.3508, 0.9465], ["O", "1a", 0.8523, 0.0474, 0.2507]], "relaxed_in": "r²SCAN+U (U = 1 eV on Cr and 1 eV on V)", "starting_structure": "a calculated one from the Materials Project"}, "ground_state": {"method": "r²SCAN+U", "program": "dft", "energy_above_hull_meV_per_atom": 6, "magnetic_order": "antiferromagnetic"}, "notes_on_the_results": {"notes": ["By Löwdin's projections, V2's d orbitals hold 3.29 electrons, and dxy + dx²−y² − (dxz + dyz)/2 − dz² is +0.44, with z along the axis of Vzz; V3's d orbitals hold 3.29 electrons, and dxy + dx²−y² − (dxz + dyz)/2 − dz² is +0.44, with z along the axis of Vzz; V4's d orbitals hold 3.29 electrons, and dxy + dx²−y² − (dxz + dyz)/2 − dz² is −0.55, with z along the axis of Vzz. These counts move charge from anions to cations, so they compare only between sites with like neighbours, and to about 0.03 electron. A positive imbalance makes Vzz more positive, but uneven p orbitals, which aren't counted, often outweigh it.", "Where the asymmetry is near 1, Vzz's sign and axis say little.", "The remaining notes are on the crystal's structure and ground state.", "The electrons with a U may settle in several states, and this is the lowest that a search found in this cell."]}, "run_times": {"this_property": ["r²SCAN+U single point with electric field gradients (40 atoms, 112 k-points, spin-polarised): 2.8 min on 16 vCPUs (AMD EPYC).", "r²SCAN+U single point (40 atoms, 112 k-points, spin-polarised): 5.3 min on 16 vCPUs (AMD EPYC).", "Together these used 2.2 vCPU-hours."]}}